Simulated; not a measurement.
{"formula": "C24H28B2CaN16O2", "space_group": "P-1", "property": "spin–orbit splittings at the band edges", "method": {"name": "r²SCAN with spin–orbit coupling", "program": "dft", "known_error": "In our tests on 11 semiconductors with no atom heavier than tellurium, r²SCAN's split-off energies were typically 5% under the measured ones (in Carrier and Wei, arXiv:cond-mat/0403409), while its gaps are usually too narrow, and its spin splittings have had only one test against measurement (Sakano et al., arXiv:1205.3005)."}, "notes": ["The bands, and so the gap, were made self-consistent with spin–orbit coupling, with no atom moved.", "The crystal has an inversion, which with time reversal keeps every level twofold, so no band's spins are split.", "Coordinates of k are in the reciprocal axes of the conventional cell.", "The remaining notes are on the crystal's structure and ground state.", "The gap in r²SCAN+rVV10 is typically 20 to 30% too narrow, by our tests."], "structure": {"cell": {"a": 9.203, "b": 9.581, "c": 10.217, "alpha": 94.24, "beta": 107.75, "gamma": 117.26}, "sites": [["Ca", "1a", 0, 0, 0], ["B", "2i", 0.2664, 0.6263, 0.3531], ["C", "2i", 0.0096, 0.1835, 0.3107], ["C", "2i", 0.0502, 0.439, 0.8071], ["C", "2i", 0.0602, 0.3374, 0.3753], ["C", "2i", 0.117, 0.3548, 0.8815], ["C", "2i", 0.1652, 0.7991, 0.2084], ["C", "2i", 0.21, 0.3465, 0.2436], ["C", "2i", 0.2944, 0.2286, 0.6655], ["C", "2i", 0.3212, 0.8466, 0.5574], ["C", "2i", 0.3705, 0.6559, 0.6249], ["C", "2i", 0.3858, 0.8782, 0.7023], ["C", "2i", 0.3976, 0.2597, 0.587], ["C", "2i", 0.4455, 0.7038, 0.1912], ["O", "2i", 0.29, 0.1386, 0.0167], ["N", "2i", 0.0192, 0.7949, 0.1284], ["N", "2i", 0.1047, 0.1902, 0.2281], ["N", "2i", 0.1315, 0.6601, 0.2502], ["N", "2i", 0.1891, 0.4419, 0.3321], ["N", "2i", 0.3102, 0.7028, 0.5078], ["N", "2i", 0.3941, 0.2515, 0.8047], ["N", "2i", 0.4168, 0.7582, 0.7439], ["N", "2i", 0.4355, 0.6976, 0.3206], ["H", "2i", 0.016, 0.3807, 0.4468], ["H", "2i", 0.089, 0.9304, 0.6825], ["H", "2i", 0.1157, 0.5585, 0.7906], ["H", "2i", 0.1564, 0.1928, 0.631], ["H", "2i", 0.2534, 0.3909, 0.9388], ["H", "2i", 0.2807, 0.9115, 0.4868], ["H", "2i", 0.3015, 0.3943, 0.1912], ["H", "2i", 0.2976, 0.9007, 0.2385], ["H", "2i", 0.3255, 0.1809, 0.9387], ["H", "2i", 0.333, 0.6747, 0.0968], ["H", "2i", 0.3666, 0.2538, 0.4753], ["H", "2i", 0.3776, 0.5462, 0.6185], ["H", "2i", 0.4022, 0.1825, 0.1004], ["H", "2i", 0.408, 0.9771, 0.7787]], "relaxed_in": "r²SCAN+rVV10", "starting_structure": "a measured one from the Crystallography Open Database"}, "values": {"r²SCAN_gap_without_the_coupling_eV": 4.62, "r²SCAN_gap_with_the_coupling_eV": 4.62, "valence_top_at": "zone-boundary point k = (0, 0.5, 0)", "conduction_bottom_at": "zone-boundary point k = (0.5, −0.5, 0)", "valence_spin_splitting_meV": 0, "valence_spin_splitting_coefficient_α_eV_Å": 0, "conduction_spin_splitting_meV": 0, "conduction_spin_splitting_coefficient_α_eV_Å": 0}, "ground_state": {"method": "r²SCAN+rVV10", "program": "dft", "energy_above_hull_meV_per_atom": 175, "magnetic_order": "none"}, "notes_on_the_results": {"notes": ["Without the coupling, neither edge is a threefold level that lies clear of the other bands, so no split-off energy is given."]}, "run_times": {"this_property": ["r²SCAN single point, 2 runs (73 atoms): 14 s (18 k-points) and 31 s (60 k-points) on 16 vCPUs (AMD EPYC).", "r²SCAN single point with band energies, 3 runs (73 atoms, 18 k-points): from 23 s (bands at 15 k-points) to 41 s (bands at 70 k-points) on 16 vCPUs (AMD EPYC), summing to 96 s.", "r²SCAN+SOC single point with band energies (73 atoms, 18 k-points, with a search for the band edges over many further k-points): 48 s on 16 vCPUs (AMD EPYC).", "Together these used 50 vCPU-minutes."]}}